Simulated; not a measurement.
{"formula": "Ca3Cu8Ag", "space_group": "R3m", "property": "electric field gradients and quadrupole couplings", "method": {"name": "r²SCAN", "program": "dft", "known_error": "In our tests on 74 crystals, 83 quadrupole couplings of various elements lay typically 10% from the measured ones, and within 25% four times in five, though small ones can be far off."}, "notes": ["The gradients are for atoms at rest. Vzz is the tensor's principal value of largest size. A coupling is the size of eQVzz/h, for the isotope's tabulated quadrupole moment Q (Stone, IAEA, INDC(NDS)-0833, 2021). A site's number counts its element's sites in the structure's order."], "caution": "Some of these results are doubtful; see the notes after them.", "values": {"sites": {"Ca1": {"Vzz_1e21_V_per_m2": 1.56, "asymmetry": 0.0, "isotope": "43Ca", "quadrupole_coupling_size_MHz": 1.54, "highest_NQR_line_MHz": 0.33}, "Ca2": {"Vzz_1e21_V_per_m2": -0.22, "asymmetry": 0.0, "isotope": "43Ca", "quadrupole_coupling_size_MHz": 0.215, "highest_NQR_line_MHz": 0.046}, "Ca3": {"Vzz_1e21_V_per_m2": -0.65, "asymmetry": 0.0, "isotope": "43Ca", "quadrupole_coupling_size_MHz": 0.642, "highest_NQR_line_MHz": 0.137}, "Cu1": {"Vzz_1e21_V_per_m2": -3.46, "asymmetry": 0.0, "Vzz_axis": "along c", "isotope": "63Cu", "quadrupole_coupling_size_MHz": 18.4, "highest_NQR_line_MHz": 9.21}, "Cu2": {"Vzz_1e21_V_per_m2": -5.16, "asymmetry": 0.0, "Vzz_axis": "along c", "isotope": "63Cu", "quadrupole_coupling_size_MHz": 27.4, "highest_NQR_line_MHz": 13.7}, "Cu3": {"Vzz_1e21_V_per_m2": -4.56, "asymmetry": 0.82, "Vzz_axis": "at 35° to its shortest bond (to Cu)", "isotope": "63Cu", "quadrupole_coupling_size_MHz": 24.2, "highest_NQR_line_MHz": 13.4}, "Cu4": {"Vzz_1e21_V_per_m2": -4.63, "asymmetry": 0.47, "Vzz_axis": "at 36° to its shortest bond (to Cu)", "isotope": "63Cu", "quadrupole_coupling_size_MHz": 24.6, "highest_NQR_line_MHz": 12.8}, "Ag": {"Vzz_1e21_V_per_m2": null}}}, "structure": {"cell": {"a": 5.137, "c": 25.201}, "sites": [["Ca", "3a", 0, 0, 0], ["Ca", "3a", 0, 0, 0.1294], ["Ca", "3a", 0, 0, 0.5141], ["Cu", "3a", 0, 0, 0.318], ["Cu", "3a", 0, 0, 0.8184], ["Cu", "9b", 0.1674, 0.8326, 0.4003], ["Cu", "9b", 0.1689, 0.8311, 0.9028], ["Ag", "3a", 0, 0, 0.6347]], "relaxed_in": "r²SCAN", "starting_structure": "a calculated one from the Alexandria database"}, "ground_state": {"method": "r²SCAN", "program": "dft", "energy_above_hull_meV_per_atom": 70, "magnetic_order": "none"}, "notes_on_the_results": {"notes": ["In 10²¹ V/m², Vzz comes out as −0.2 (asymmetry 0.00) at Ag. That isn't given as a value, since it changes much with the k-points.", "By Löwdin's projections, Cu2's d orbitals hold 9.76 electrons, and dxy + dx²−y² − (dxz + dyz)/2 − dz² is +0.01, with z along the axis of Vzz; Cu3's d orbitals hold 9.77 electrons, and dxy + dx²−y² − (dxz + dyz)/2 − dz² is +0.01, with z along the axis of Vzz; Cu4's d orbitals hold 9.77 electrons, and dxy + dx²−y² − (dxz + dyz)/2 − dz² is +0.01, with z along the axis of Vzz. These counts move charge from anions to cations, so they compare only between sites with like neighbours, and to about 0.03 electron. A positive imbalance makes Vzz more positive, but uneven p orbitals, which aren't counted, often outweigh it.", "At Ca1, Ca2 and Ca3, a coarser mesh of k-points may change the gradient by up to a quarter, or by 0.04 × 10²¹ V/m² where it is small.", "Where the asymmetry is near 1, Vzz's sign and axis say little."]}, "run_times": {"this_property": ["r²SCAN single point with electric field gradients (12 atoms, 1,323 k-points): 44 s on 16 vCPUs (Intel Xeon).", "r²SCAN single point with electric field gradients (12 atoms, 500 k-points): 99 s on 4 vCPUs (Intel Xeon).", "r²SCAN single point (12 atoms, 500 k-points): 1.9 min on 4 vCPUs (Intel Xeon).", "Together these used 26 vCPU-minutes."]}}